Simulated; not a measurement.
{"formula": "Ag3MgF6", "space_group": "P2_1/c", "property": "lattice thermal conductivity", "of": {"temperature_K": 600}, "method": {"name": "the phonons' Boltzmann equation with three-phonon, four-phonon and isotope scattering but none by spins, and wave-like tunnelling between branches, on forces from r²SCAN", "program": "The DFT code, phono3py 4.13 and FourPhonon 1.3, with our own scripts for the force constants", "known_error": "In our tests near 300 K, some in PBEsol, crystals that were too anharmonic for this method or had imaginary modes came out at 0.3 to 4 times the measured value."}, "notes": ["The crystal is taken as perfectly ordered, and any mixing of its elements on one kind of site, as in a solid solution, would usually lower the conductivity, and greatly if their masses differ widely.", "The forces are those of the ferromagnetic state that was calculated, at 0 K. Heat that the spins carry is left out, and so is their scattering of phonons. That scattering would lower the lattice's part, above all where the spins are disordered. In our test at 300 K, MnF₂, MnO and MnTe, and NiO and Fe₂O₃ with a U, came out at 0.7 to 1.4 times their measured conductivities, but Cr₂O₃ at 3.4 times.", "An element's sites are numbered in the order in which the structure lists them.", "Wavevectors q are in the reciprocal axes of the conventional cell.", "The remaining notes are on the crystal's structure and ground state.", "r²SCAN can choose the wrong magnetic order, or give one to a crystal that really has none."], "caution": "Some of these results are doubtful; see the notes after them.", "values": {"conductivity_W_per_m_K": null}, "structure": {"cell": {"a": 5.428, "b": 5.624, "c": 10.036, "beta": 119.5}, "sites": [["Ag", "2a", 0, 0, 0], ["Ag", "4e", 0.2674, 0.0531, 0.7569], ["Mg", "2d", 0.5, 0, 0.5], ["F", "4e", 0.1897, 0.0346, 0.2897], ["F", "4e", 0.2644, 0.697, 0.0611], ["F", "4e", 0.3717, 0.2076, 0.0625]], "relaxed_in": "r²SCAN", "starting_structure": "a calculated one from the Alexandria database"}, "ground_state": {"method": "r²SCAN", "program": "dft", "energy_above_hull_meV_per_atom": 28, "magnetic_order": "ferromagnetic", "kind_of_order_is_decided_in_this_method": false}, "notes_on_the_results": {"notes": ["The conductivity isn't settled, since in displacements as large as thermal motion's at 600 K the cubic forces are 41.4% of the harmonic ones, and we trust force constants of the lattice at rest only up to 30%. The fitted force constants give no imaginary phonon.", "Its phonons' widths are on average 30.3% of their frequencies, counting none as over 100%, where we trust this perturbation theory only up to 8%. Without four-phonon scattering, whose calculated rates are unsure once they are so high, the mean width would be 19.2%. The solution itself came to 0.71 W/(m K), as a mean over directions. That and the figures below may be far off, and count as no values. In our tests, crystals that were too anharmonic mostly came out at 0.4 to 0.9 times their measured conductivities, but CuI at 4 times. The force constants were fitted to the forces in 68 randomly displaced supercells, with Born charges found by perturbation theory with PBEsol+U, on the crystal as relaxed in that, with a U of 5 eV on Ag.", "By direction, the solution came to 0.79 W/(m K) along a, 0.80 along b and 0.54 along c, and its principal values are 0.52, 0.80 and 0.81. The lowest lies 14° from c.", "The heat capacity is 3.02 MJ/(m³ K). In displacements as large as classical thermal motion's, the cubic forces are 41% of the harmonic ones. The strongest bonds set that figure, which says little of a loosely held atom. Over all the modes, most of which carry little heat, the phonons' widths are on average 30.3% of their frequencies, and would be 19.2% without four-phonon scattering. Four-phonon collisions make 34% of the scattering of those that carry the heat.", "Half of the heat is carried by phonons below 41 cm⁻¹, and nine tenths below 370, in a spectrum that reaches 501. Half is carried by free paths of over 0.53 nm, in modes that hold 2.2% of the heat capacity. Half is carried by phonons that are faster than 1.5 km/s, and half by those that live longer than 0.49 ps. These medians follow whichever modes still carry the heat, so more scattering can raise them.", "By frequency, in steps of 50 cm⁻¹ from zero, the shares of the heat are 55, 14, 6, 3, 3, 1, 4, 6 and 4%, with 3% above 450. By branch, counted from the lowest at each wavevector, the first 6 carry 19, 20, 11, 4, 3 and 2%, and the other 54 together 41%.", "These are the 8 modes with the largest shares of the heat on this mesh of 315 wavevectors, each with its number of equivalent wavevectors, its frequency, speed and lifetime, and their joint share: branch 3 at q = (0, 0, 1/5), ×2, 29 cm⁻¹, 3.5 km/s, 3.0 ps, 4.1%; branch 2 at q = (0, 0, 1/5), ×2, 14 cm⁻¹, 1.9 km/s, 6.8 ps, 2.7%; branch 2 at q = (0, 1/7, 0), ×2, 19 cm⁻¹, 2.1 km/s, 4.2 ps, 2.5%; branch 3 at q = (1/9, 0, −1/5), ×2, 28 cm⁻¹, 3.5 km/s, 1.8 ps, 2.3%; branch 2 at q = (1/9, 0, 0), ×2, 18 cm⁻¹, 2.2 km/s, 4.0 ps, 2.2%; branch 1 at q = (0, 1/7, 0), ×2, 13 cm⁻¹, 1.6 km/s, 5.5 ps, 1.9%; branch 2 at q = (1/9, 0, −1/5), ×2, 15 cm⁻¹, 1.9 km/s, 4.6 ps, 1.9%; branch 2 at q = (1/9, 1/7, −1/5), ×4, 23 cm⁻¹, 1.9 km/s, 2.2 ps, 1.7%. The modes nearest Γ also stand for the longer waves that the mesh misses, so their shares, and those of the lowest frequencies, depend on the mesh. The four-phonon rates are sampled at random, so the lifetime and share of a mode that is scattered mostly that way can be far off.", "It would be 12% higher without four-phonon scattering, the same with one isotope of each element, and the same by relaxation times, which treat every collision as resisting the flow. Tunnelling between modes gives 79% of it, or 0.56 W/(m K), which is left out of the shares of the heat above. Our own correction for the longest sound waves, which phono3py's mesh samples poorly, gives 3% of the conductivity. In grains of 100 nm, whose walls scatter every phonon, it is 0.71 W/(m K), or 100% as much. That includes 0.56 W/(m K) of tunnelling, which was calculated again with the walls' scattering added to the modes' widths. Of the heat in those grains, tunnelling aside, half is carried below 44 cm⁻¹ and nine tenths below 372, and the lowest three branches carry 49%. With tunnelling, the conductivity within such a grain is 0.79 W/(m K) along a, 0.80 along b and 0.54 along c. Tunnelling isn't calculated again for the mean values without four-phonon scattering and with one isotope of each element, but is held at 0.56 W/(m K).", "By the fitted force constants, the lowest optical mode at Γ is 41 cm⁻¹, with 79% of its kinetic energy on Ag (56% on Ag2 and 23% on Ag1) and 17% on F; and the lowest mode of the waves that double the cell, at q = (1/2, 0, 0), is 12 cm⁻¹, with 67% of its kinetic energy on Ag (53% on Ag2 and 14% on Ag1) and 33% on F (16% on F1). Under 40 cm⁻¹ the fit can be off by tens of cm⁻¹, and can hide a weak instability. A mode can be low because its atoms are heavy, so these shares needn't show which atom is held most loosely.", "At 600 K its phonons are strongly damped. Heat then also shifts their frequencies, which is left out, and can change the value by a third or more.", "Its harmonic spectrum, by frozen waves, leaves it unsettled whether any mode is imaginary. The lowest came out at 2i cm⁻¹ at q = (1/2, 0, 0).", "The remaining notes are on the crystal's structure and ground state.", "The magnetic order is undecided, since the lowest states are too close to rank with confidence.", "The gap depends on the order: in r²SCAN and on the same k-points, another state, with opposed spins and no net moment, has a gap that is 0.07 eV wider.", "Without a U, the gap in r²SCAN of a compound with moments on an open d shell can be several times too narrow."]}, "run_times": {"this_property": ["Drawing of randomly displaced supercells: 2 s on 4 vCPUs (AMD EPYC).", "r²SCAN single point, 74 runs (spin-polarised): from 58 s (60 atoms, 24 k-points) to 7.5 min (100 atoms, 48 k-points) on 16 vCPUs (AMD EPYC), summing to 3.6 h.", "PBEsol+U single point, 4 runs (20 atoms, spin-polarised): from 11 s (24 k-points, light settings) to 18 s (36 k-points) on 4 vCPUs (AMD EPYC), summing to 56 s.", "PBEsol+U single point (20 atoms, 150 k-points, spin-polarised): 17 s on 16 vCPUs (AMD EPYC).", "PBEsol+U search for the lowest filling of the orbitals, 2 runs (20 atoms, 12 k-points, spin-polarised, light settings): 10 to 45 s each on 4 vCPUs (AMD EPYC).", "PBEsol+U relaxation (20 atoms, 36 k-points, spin-polarised, 8 steps): 17 s on 16 vCPUs (AMD EPYC).", "PBEsol+U single point with band energies, 2 runs (20 atoms, 150 k-points, spin-polarised): 17 s (bands at 21 k-points) and 25 s (bands at 66 k-points) on 16 vCPUs (AMD EPYC).", "PBEsol+U DFPT permittivity and Born charges with their ground state (20 atoms, 90 k-points, further k-points of its own for the field's response, spin-polarised): 74 s on 16 vCPUs (AMD EPYC).", "phono3py and FourPhonon, phonon Boltzmann transport with three-phonon scattering and randomly sampled four-phonon processes, after a fit of force constants to given forces (20 atoms, 315 three-phonon q-points): 5.8 min on 16 vCPUs (AMD EPYC).", "Together these used 59 vCPU-hours."]}}